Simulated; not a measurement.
{"formula": "Sr2N", "space_group": "R-3m", "property": "surface energy and work function", "of": {"face": "(0 0 0 1)", "termination": "Sr, with N at 1.36 Å beneath it as cut"}, "method": {"name": "r²SCAN+rVV10 on a slab", "program": "dft", "known_error": "In our r²SCAN tests, work functions were 0.2 eV too low on average and up to 0.7 (37 faces of 16 crystals), and five elements' mean surface energies within 21% of measurement; compounds' are untested."}, "notes": ["The surface stress is rough: in our test on one face of a metal, it went from 0.8 to 1.9 N/m with the mesh and the thickness.", "Layers, chains or molecules can stay where the learned potential left them, with forces under the limit, so the outer atoms' moves are unsure.", "The cut breaks no bond between nearest neighbours.", "The slab is bare and stoichiometric. A learned potential (PET-OMat) chose its cut and starting positions, from which r²SCAN+rVV10 relaxed it. A reconstruction may have been missed, and no other thickness was tried."], "values": {"surface_energy_J_per_m2": 0.46, "cleavage_energy_meV_per_A2": 57.7, "work_function_eV": 3.39, "tensile_surface_stress_averaged_over_directions_N_per_m": -0.2, "outer_atoms_move_out_from_slab_middle_A": {"Sr": -0.07}}, "structure": {"cell": {"a": 3.818, "c": 20.894}, "sites": [["Sr", "6c", 0, 0, 0.2681], ["N", "3a", 0, 0, 0]], "relaxed_in": "r²SCAN+rVV10", "starting_structure": "a calculated one from the Materials Project", "slab": {"atoms": 6, "thickness_A": 13.9, "surface_cell": {"a": 3.82, "b": 3.82, "gamma": 120.0}}}, "ground_state": {"method": "r²SCAN+rVV10", "program": "dft", "energy_above_hull_meV_per_atom": 0, "magnetic_order": "none"}, "run_times": {"this_property": ["The learned potential PET-OMat, first guess at the structure, which DFT may not use (3 atoms): 9 s on 4 vCPUs (AMD EPYC).", "The learned potential PET-OMat, screening and relaxations of candidate slabs, 3 runs (at most 112 atoms): from 37 s (1 face) to 75 s (13 faces) on 16 vCPUs, summing to 3.0 min.", "r²SCAN+rVV10 relaxation in a fixed cell (6 atoms, 100 k-points, cell with vacuum, 5 steps): 12 s on 4 vCPUs (AMD EPYC).", "r²SCAN+rVV10 relaxation in a fixed cell, 2 runs (30 k-points, cell with vacuum): 27 s (27 atoms, 6 steps) and 2.0 min (30 atoms, 13 steps) on 16 vCPUs (AMD EPYC).", "r²SCAN+rVV10 single point, 3 runs: from 13 s (6 atoms, 225 k-points, cell with vacuum) to 37 s (3 atoms, 2,400 k-points) on 4 vCPUs (AMD EPYC), summing to 75 s.", "r²SCAN+rVV10 single point, 3 runs: from 23 s (3 atoms, 2,775 k-points) to 54 s (30 atoms, 60 k-points, cell with vacuum) on 16 vCPUs (AMD EPYC), summing to 1.7 min.", "Together these used 2.0 vCPU-hours.", "These runs were for 3 cuts of its faces together."]}}